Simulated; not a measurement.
{"formula": "CaYCu", "space_group": "I4mm", "property": "orbital make-up of the electronic states", "method": {"name": "r²SCAN, with Löwdin's projections of the states", "program": "our DFT code", "known_error": "In our tests on 61 crystals, our DFT code and VASP agreed within 0.05 eV on a centre and 1 point on a share nine times in ten, but another choice of orbitals often changes a share by 10 to 60% of itself, and typically moves a centre by 0.1 eV, or by 0.3 for an early metal's d and 0.7 for a metal's p."}, "notes": ["Our DFT code projects the states on free atoms' orbitals, made orthogonal by Löwdin's method, and our own script averages over energy, so counts and shares are approximate.", "A shell's centre is the mean energy of the middle 80% of its filled states, over all its element's atoms, and its marks are the means around their 10% and 90% points. Its count includes its share of the bonds, so a formally empty shell has one too.", "Energies are from the Fermi level, and states are counted down to −12 eV, or −17 for Y 4d. A shell may have gaps between its marks, so its centre is a mean and needn't be a level. Weight in a distant band can pull a mark far out, and the centre too.", "Densities of states are of both spins, and are converged to about 5%, except beside narrow peaks and in dips. Those at the Fermi level are averaged over about 0.1 eV, so beside a steep edge they take in its tail.", "The rest of the states lies in shells that aren't named, such as most elements' outer s, or in no orbital, as between the atoms. Most metals' empty p shells aren't projected on, so their neighbours' counts and shares take in part of that weight.", "The empty d shell of Ca is projected on for the shares, and not for the counts.", "The d shells of Ca and Y are wide enough to take in part of the neighbours' states, so their weight in the filled states and at the Fermi level can be too high."], "caution": "The crystal's structure or ground state is in some doubt; see the notes after the results.", "structure": {"cell": {"a": 3.529, "c": 12.957}, "sites": [["Ca", "2a", 0, 0, 0], ["Y", "2a", 0, 0, 0.2623], ["Cu", "2a", 0, 0, 0.648]], "relaxed_in": "r²SCAN", "starting_structure": "a calculated one from the Alexandria database"}, "values": {"filled_shells": {"Y 4d": {"electrons_per_atom": 2.3, "centre_eV": -1.41, "lower_mark_eV": -3.4, "upper_mark_eV": -0.2}, "Cu 3d": {"electrons_per_atom": 9.7, "centre_eV": -3.09, "lower_mark_eV": -3.4, "upper_mark_eV": -2.8}}, "states_at_the_fermi_level_per_eV_per_atom": 0.73, "mean_states_per_eV_per_atom_in_ranges_from_the_fermi_level": {"−1.5 to 0 eV": 0.67, "−0.3 to 0 eV": 0.78, "0 to 0.3 eV": 0.74, "0 to 1.5 eV": 0.94}, "shares_at_the_fermi_level_percent": {"Y 4d": 45, "Ca 3d": 25, "Cu 3d": 4, "the rest": 26}, "states_at_the_fermi_level_per_eV_per_atom_of_its_element": {"Ca 3d": 0.55, "Y 4d": 0.98, "Cu 3d": 0.091}}, "ground_state": {"method": "r²SCAN", "program": "our DFT code", "energy_above_hull_meV_per_atom": 107, "magnetic_order": "ferromagnetic", "kind_of_order_is_decided_in_this_method": false}, "notes_on_the_results": {"notes": ["Within 1.5 eV of the Fermi level the density of states, per eV and atom and averaged over about 0.1 eV, is highest (1.33) at +1.10 eV. Within 1.5 eV of the Fermi level it is lowest (0.45) at −1.25 eV.", "The remaining notes are on the crystal's structure and ground state.", "The magnetic order is undecided, since the lowest states are too close to rank with confidence. DFT often gives a metal weak moments that the real one lacks, so this one's may not be real."]}, "run_times": {"this_property": ["Our DFT code, r²SCAN single point with density of states, 4 runs (3 atoms, 19×19×19 k-mesh for the density of states, spin-polarised): from 18 s (10×10×10 k-mesh) to 1.8 min (16×16×16 k-mesh) on 16 vCPUs, summing to 4.8 min.", "Of these, the runs added for the analysis of the shells (methods run: r²SCAN) used 44 vCPU-minutes.", "Of these, the runs added for the analysis of the Fermi level (methods run: r²SCAN) used 34 vCPU-minutes.", "A calculation may also rest on runs that weren't added for it."]}}